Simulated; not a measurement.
{"property": "hyperfine couplings of a paramagnetic defect, as ESR and ENDOR would see them", "host": "wurtzite AlN", "formula": "AlN", "defect": "Ca on a site of Al next to Hf on a site of Al", "symbol": "Ca_Al–Hf_Al", "charge": -1, "spin_S": "1/2", "method": "Every coupling is calculated by DFT, and not measured, in the plane-wave PAW program VASP 6.6.1 (a patched build), with the tensors as in Szász, Hornos, Marsman and Gali (Phys. Rev. B 88, 075202). Each is under its method's name: the screened hybrid HSE06; DD-PBE0, an unscreened hybrid with a share of 1/ε∞ = 0.236 of exact exchange (with ε∞ from r²SCAN in our DFT code); the meta-GGA r²SCAN; or the GGA PBEsol. With less exact exchange a trapped carrier tends to spread further. The cell has 160 sites, on r²SCAN's lattice from our DFT code, with the Γ point alone, a cutoff of 400 eV and the PAW files Al_GW, Ca_sv_GW, Hf_sv and N. The starting structure and the spin came from an earlier search over sites, shapes and spins, in r²SCAN and HSE06 in our DFT code. HSE06 relaxed it at that spin, aiming at forces under 0.05 eV/Å. Each method was then made self-consistent at that one structure and spin, from HSE06's orbitals. To show the one k-point's error, which is probably smaller in the hybrids, PBEsol was also run on a 2×2×2 Monkhorst–Pack mesh. The contact term includes VASP's perturbative term for the core's polarisation at N, which VASP finds with a GGA's potential in every method. It leaves out the frozen core's polarisation at Al, Ca and Hf. No quadrupole coupling is given for Hf, as the field gradient there depends too much on the PAW file or on spin–orbit coupling. The calculation is scalar-relativistic, with no spin–orbit coupling, and so has no g shift and no orbital term. It has no vibrations either. Nuclear spins, moments and abundances are from EasySpin's table, after Stone (IAEA INDC(NDS)-0658 and 0650).", "lab_check": "Couplings of a host's own d metal, or of a guest like it, with spin in its d shell are hardly checked, and may be as poor as those of other transition metals. For transition-metal guests' own nuclei, the method missed its check against 28 measured couplings: HSE06's median error in a coupling's size was 39%, with 8 within 30%. DD-PBE0's was 39%, r²SCAN's 51% and PBEsol's 48%. Even the 16 d³ and d⁵ ions of V to Fe, which have little orbital moment, were all too small in size in HSE06, by 30 to 57%. The 5 d⁷ and d⁸ ions of Co, Ni and Cu, whose orbital term is left out, were all too large, by 15 to 216%. For nuclei other than transition-metal guests' own, the method passed its check against 73 measured couplings of 45 centres: HSE06's median error in a coupling's size was 7%, with 65 within 30%. DD-PBE0's was 7%, r²SCAN's 10% and PBEsol's 19%. HSE06's median error in 16 measured quadrupole couplings' sizes was 8%, and 58 of 71 centres had the point group of their source's model. Signs weren't checked, and many of the measured values were read from abstracts or from others' tables. Another 8 measured centres have no finished calculation.", "known_error": "In tests in HSE06 on a few centres, the largest coupling of the atom with the most spin changed by up to 7% in a cell twice as large (5 centres, in SiC, AlN, Si₃N₄ and HfO₂), by up to 3% with a higher cutoff and finer grids (9 centres), and by under 1% when relaxed further (10). In the first two of those tests, weaker couplings changed by up to 11% and 6%. All of those were at the Γ point. For five more centres in smaller cells of InGaZnO₄, In₂O₃ and ZnO, three of them at a mean-value point, the higher cutoff and finer grids changed none by over 4%. In narrower gaps the spin reaches further, and the errors are larger: for Se⁺ in Si, in PBEsol, 512 sites on a mesh changed the nearest Si's coupling by about 20%, and a weaker one by over a factor of two. Each PAW file was tested on a few small radicals or free ions, against all-electron X2C in PySCF in the same functional, with the coupling's operator by our own code. Each isotope below has VASP's error in a for the worst test with s-like spin, and for the worst with pure p or d spin, whose a comes from polarisation alone, where there was such a test. Those errors are percentages of the all-electron HSE06 value, and a positive one lies on the side away from zero. With p or d spin, much of r²SCAN's and PBEsol's difference from HSE06 in a is this error in the core's treatment, so b and the atoms' spins compare the functionals more fairly. The field gradients weren't tested in that way. Quadrupole couplings of B, Zn, Ga, Ge and In may be somewhat off. Searching 61 defects again, with three times the random moves, found a lower state at 7 of their 183 stable charges (4%).", "definitions": "Couplings are for H = S·A·I, with the state's whole spin S, and include the sign of the isotope's magnetic moment. The isotropic part a is the contact term. The axial part b is half of the dipolar principal value of largest size, so an axial tensor has a + 2b along its axis and a − b across it. At g = 2, 28.0 MHz splits a line by 1 mT. Vzz is the electric field gradient's principal value of largest size, and η is |Vxx − Vyy|/|Vzz|. In the methods other than HSE06, b and Vzz are from the principal values whose axes lie nearest to HSE06's. An atom's spin is the net spin, in electrons, of all the space that is nearer to it than to any other atom, so a vacancy's is shared among its neighbours. The parts by angular momentum are those within its PAW sphere, which misses much of a diffuse orbital and can take in some of a neighbour's. Places are in Å from the defect's middle. They and the axes are in the Cartesian frame of the primitive cell below. A small v is a vacancy.", "notes": ["Spin lies in the d shell of Hf. Except in high-spin d⁵ and octahedral d³, the missing orbital term can change its couplings by up to a factor of three, or even their sign.", "The quadrupole coupling of Al may be somewhat too small, through its PAW file."], "structure_in_HSE06": {"in_words": "One Ca lies on a 4-fold site of Al, with 4 N at 2.19 to 2.24 Å. One Hf lies on a 4-fold site of Al, with 5 N at 2.01 to 2.89 Å. Those two atoms are 3.11 Å apart.", "atoms_as_element_x_y_z_spin": ["Ca -0.78 -0.42 1.28 0.05", "Hf 0.78 0.42 -1.28 0.31", "N 1.03 0.73 0.70 0.05", "N 2.50 -0.46 -1.87 0.02", "N -1.02 -0.44 -1.82 0.05", "N 0.73 2.48 -1.80 0.03", "N -0.84 -2.52 0.66 0.03", "N -2.60 0.66 0.63 0.00", "N -0.81 -0.38 3.52 0.00"]}, "spin_on_all_atoms_by_element": {"HSE06": {"Al": 0.32, "Ca": 0.05, "Hf": 0.31, "N": 0.32}, "DD-PBE0": {"Al": 0.32, "Ca": 0.05, "Hf": 0.31, "N": 0.32}, "r²SCAN": {"Al": 0.32, "Ca": 0.05, "Hf": 0.3, "N": 0.33}, "PBEsol": {"Al": 0.34, "Ca": 0.05, "Hf": 0.26, "N": 0.35}, "PBEsol on the mesh": {"Al": 0.32, "Ca": 0.06, "Hf": 0.29, "N": 0.33}}, "isotopes": {"¹⁷⁷Hf": {"I": "7/2", "γ/2π_MHz/T": 1.728, "Q_barn": 3.37, "natural_abundance_percent": 18.6, "tests_on_radicals": {"with pure d spin": "none", "with s-like spin": {"all_electron_a_in_HSE06_MHz": 511, "VASP's_error_percent": {"HSE06": 10, "r²SCAN": 10, "PBEsol": 12}}, "VASP's_error_in_b_in_HSE06_percent": -7}}, "⁴³Ca": {"I": "7/2", "γ/2π_MHz/T": -2.869, "Q_barn": -0.0408, "natural_abundance_percent": 0.135, "tests_on_radicals": {"with s-like spin": {"all_electron_a_in_HSE06_MHz": -299, "VASP's_error_percent": {"HSE06": 2, "r²SCAN": 3, "PBEsol": 3}}, "VASP's_error_in_b_in_HSE06_percent": -3}}, "²⁷Al": {"I": "5/2", "γ/2π_MHz/T": 11.103, "Q_barn": 0.1466, "natural_abundance_percent": 100.0, "tests_on_radicals": {"with s-like spin": {"all_electron_a_in_HSE06_MHz": 640, "VASP's_error_percent": {"HSE06": -1, "r²SCAN": -5, "PBEsol": 0}}, "with pure p spin": {"all_electron_a_in_HSE06_MHz": -118, "VASP's_error_percent": {"HSE06": 4, "r²SCAN": 11, "PBEsol": -4}}, "VASP's_error_in_b_in_HSE06_percent": 0}}, "¹⁴N": {"I": "1", "γ/2π_MHz/T": 3.078, "Q_barn": 0.02044, "natural_abundance_percent": 99.632, "tests_on_radicals": {"with s-like spin": {"all_electron_a_in_HSE06_MHz": 127, "VASP's_error_percent": {"HSE06": 2, "r²SCAN": 13, "PBEsol": 5}}, "with pure p spin": {"all_electron_a_in_HSE06_MHz": 26.2, "VASP's_error_percent": {"HSE06": 6, "r²SCAN": 67, "PBEsol": 22}}, "VASP's_error_in_b_in_HSE06_percent": 3}}}, "about_the_shells": "No symmetry was imposed on the runs. The approximate point group has those of the crystal's operations that keep the nearby atoms within 0.07 Å (0.2 Å in a flexible network, if its bonds match), and the main spins and their couplings within 15%, in HSE06 or on a mesh if one was run. Spins and tensors are averaged over it, since the supercell and its k-point often have less symmetry than the defect. Where they split like nuclei by more than that, the group found is too low. A shell is the nuclei of one element that lie about as far from the defect's middle and whose principal values match within about 5% of the largest, by symmetry or by chance. Its values are their mean, and its place, neighbours and axis are those of one of them. Only the defect's own atoms, those with the most spin and the most strongly coupled are given, and none that lies nearly as close to the defect's image in the next cell. The values are for one frozen structure, whose spin can be gathered on fewer atoms than ESR finds. A real centre that hops or tunnels between like distortions shows their average, and one on another of the host's sites may differ.", "approximate_point_group": "C1", "shells": [{"nucleus": "¹⁷⁷Hf", "count": 1, "role": "the defect's own and the one with the most spin in HSE06", "place_Å": "0.78 0.42 -1.28", "neighbours": "5 N at 2.01 to 2.89 Å", "spin_on_each_atom": {"HSE06": 0.311, "DD-PBE0": 0.309, "r²SCAN": 0.3, "PBEsol": 0.258, "PBEsol on the mesh": 0.29}, "spin_in_its_sphere_in_HSE06": {"s": 0.004, "p": 0.012, "d": 0.174}, "isotropic_a_MHz": {"HSE06": 128, "DD-PBE0": 127, "r²SCAN": 131, "PBEsol": 125, "PBEsol on the mesh": 112}, "axial_b_MHz": {"HSE06": 21.1, "DD-PBE0": 21.2, "r²SCAN": 20.2, "PBEsol": 17.6, "PBEsol on the mesh": 19.8}, "principal_values_in_HSE06_MHz": [170, 108, 105], "axis_of_b_in_HSE06": "-0.01 0.95 -0.31"}, {"nucleus": "⁴³Ca", "count": 1, "role": "the defect's own", "place_Å": "-0.78 -0.42 1.28", "from_the_nearest_atom_with_the_most_spin_Å": 3.11, "neighbours": "4 N at 2.19 to 2.24 Å", "spin_on_each_atom": {"HSE06": 0.051, "DD-PBE0": 0.052, "r²SCAN": 0.049, "PBEsol": 0.052, "PBEsol on the mesh": 0.06}, "spin_in_its_sphere_in_HSE06": {"s": 0.001, "p": 0.001, "d": 0.022}, "isotropic_a_MHz": {"HSE06": -0.61, "DD-PBE0": -0.59, "r²SCAN": 0.61, "PBEsol": -1.49, "PBEsol on the mesh": -0.86}, "axial_b_MHz": {"HSE06": -0.94, "DD-PBE0": -0.94, "r²SCAN": -0.96, "PBEsol": -0.87, "PBEsol on the mesh": -1.01}, "principal_values_in_HSE06_MHz": [-2.49, 0.48, 0.16], "axis_of_b_in_HSE06": "-0.23 0.21 0.95", "quadrupole_coupling_eQVzz/h_MHz": {"HSE06": 1.39, "DD-PBE0": 1.4, "r²SCAN": 1.36, "PBEsol": 1.35, "PBEsol on the mesh": 1.33}, "η_in_HSE06": 0.62}, {"nucleus": "²⁷Al", "count": 1, "place_Å": "0.79 2.41 1.34", "from_the_nearest_atom_with_the_most_spin_Å": 3.29, "neighbours": "4 N at 1.81 to 1.90 Å", "spin_on_each_atom": {"HSE06": 0.008, "DD-PBE0": 0.008, "r²SCAN": 0.008, "PBEsol": 0.009, "PBEsol on the mesh": 0.009}, "spin_in_its_sphere_in_HSE06": {"s": 0.004, "p": 0.003, "d": 0.001}, "isotropic_a_MHz": {"HSE06": 34.4, "DD-PBE0": 34.6, "r²SCAN": 35.9, "PBEsol": 42.1, "PBEsol on the mesh": 36.0}, "axial_b_MHz": {"HSE06": 1.66, "DD-PBE0": 1.67, "r²SCAN": 1.67, "PBEsol": 1.36, "PBEsol on the mesh": 1.79}, "principal_values_in_HSE06_MHz": [37.7, 32.9, 32.6], "axis_of_b_in_HSE06": "-0.30 0.89 0.36", "quadrupole_coupling_eQVzz/h_MHz": {"HSE06": -4.09, "DD-PBE0": -4.08, "r²SCAN": -3.89, "PBEsol": -3.68, "PBEsol on the mesh": -3.98}, "η_in_HSE06": 0.7}, {"nucleus": "²⁷Al", "count": 1, "place_Å": "3.85 -3.08 1.33", "from_the_nearest_atom_with_the_most_spin_Å": 5.33, "neighbours": "4 N at 1.87 to 1.90 Å", "spin_on_each_atom": {"HSE06": 0.009, "DD-PBE0": 0.009, "r²SCAN": 0.009, "PBEsol": 0.01, "PBEsol on the mesh": 0.008}, "spin_in_its_sphere_in_HSE06": {"s": 0.003, "p": 0.003}, "isotropic_a_MHz": {"PBEsol": 37.6, "PBEsol on the mesh": 25.3}, "axial_b_MHz": {"HSE06": 1.23, "DD-PBE0": 1.24, "r²SCAN": 1.28, "PBEsol": 1.03, "PBEsol on the mesh": 1.2}, "principal_values_in_HSE06_MHz": [32.8, 29.1, 29.1], "axis_of_b_in_HSE06": "0.89 -0.46 0.04", "quadrupole_coupling_eQVzz/h_MHz": {"HSE06": 2.25, "DD-PBE0": 2.26, "r²SCAN": 2.2, "PBEsol": 2.06, "PBEsol on the mesh": 2.13}, "η_in_HSE06": 0.83}, {"nucleus": "²⁷Al", "count": 1, "place_Å": "-2.40 -3.15 1.32", "from_the_nearest_atom_with_the_most_spin_Å": 5.44, "neighbours": "4 N at 1.80 to 1.91 Å", "spin_on_each_atom": {"HSE06": 0.007, "DD-PBE0": 0.007, "r²SCAN": 0.007, "PBEsol": 0.008, "PBEsol on the mesh": 0.007}, "spin_in_its_sphere_in_HSE06": {"s": 0.003, "p": 0.002, "d": 0.001}, "isotropic_a_MHz": {"PBEsol": 36.7, "PBEsol on the mesh": 27.6}, "axial_b_MHz": {"HSE06": 1.2, "DD-PBE0": 1.21, "r²SCAN": 1.26, "PBEsol": 0.96, "PBEsol on the mesh": 1.27}, "principal_values_in_HSE06_MHz": [31.9, 28.3, 28.2], "axis_of_b_in_HSE06": "0.94 0.25 -0.23", "quadrupole_coupling_eQVzz/h_MHz": {"HSE06": -6.23, "DD-PBE0": -6.24, "r²SCAN": -6.0, "PBEsol": -5.81, "PBEsol on the mesh": -5.95}, "η_in_HSE06": 0.66}, {"nucleus": "²⁷Al", "count": 1, "place_Å": "2.24 -2.19 -1.14", "from_the_nearest_atom_with_the_most_spin_Å": 2.99, "neighbours": "4 N at 1.89 to 1.92 Å", "spin_on_each_atom": {"HSE06": 0.111, "DD-PBE0": 0.111, "r²SCAN": 0.109, "PBEsol": 0.096, "PBEsol on the mesh": 0.102}, "spin_in_its_sphere_in_HSE06": {"s": 0.002, "p": 0.013, "d": 0.011}, "isotropic_a_MHz": {"HSE06": 14.0, "DD-PBE0": 14.7, "r²SCAN": 15.6, "PBEsol": 27.4, "PBEsol on the mesh": 25.2}, "axial_b_MHz": {"HSE06": 7.16, "DD-PBE0": 7.18, "r²SCAN": 7.17, "PBEsol": 6.32, "PBEsol on the mesh": 7.02}, "principal_values_in_HSE06_MHz": [28.3, 6.88, 6.85], "axis_of_b_in_HSE06": "0.74 -0.62 -0.26", "quadrupole_coupling_eQVzz/h_MHz": {"HSE06": -1.84, "DD-PBE0": -1.84, "r²SCAN": -1.75, "PBEsol": -1.81, "PBEsol on the mesh": -1.6}, "η_in_HSE06": 0.71}, {"nucleus": "¹⁴N", "count": 1, "place_Å": "0.75 -3.13 -1.82", "from_the_nearest_atom_with_the_most_spin_Å": 3.59, "neighbours": "4 Al at 1.87 to 1.90 Å", "spin_on_each_atom": {"HSE06": 0.041, "DD-PBE0": 0.042, "r²SCAN": 0.043, "PBEsol": 0.038, "PBEsol on the mesh": 0.037}, "spin_in_its_sphere_in_HSE06": {"s": 0.006, "p": 0.017}, "isotropic_a_MHz": {"PBEsol": 22.2, "PBEsol on the mesh": 16.4}, "core's_part_of_a_in_HSE06_MHz": -0.97, "axial_b_MHz": {"HSE06": 1.46, "DD-PBE0": 1.47, "r²SCAN": 1.58, "PBEsol": 1.18, "PBEsol on the mesh": 1.29}, "principal_values_in_HSE06_MHz": [23.1, 18.7, 18.7], "axis_of_b_in_HSE06": "0.02 0.90 0.44", "quadrupole_coupling_eQVzz/h_MHz": {"HSE06": -0.29, "DD-PBE0": -0.29, "r²SCAN": -0.29, "PBEsol": -0.27, "PBEsol on the mesh": -0.28}, "η_in_HSE06": 0.81}, {"nucleus": "²⁷Al", "count": 1, "place_Å": "-0.78 -2.22 -1.16", "from_the_nearest_atom_with_the_most_spin_Å": 3.07, "neighbours": "4 N at 1.84 to 1.93 Å", "spin_on_each_atom": {"HSE06": 0.117, "DD-PBE0": 0.117, "r²SCAN": 0.114, "PBEsol": 0.101, "PBEsol on the mesh": 0.109}, "spin_in_its_sphere_in_HSE06": {"p": 0.011, "d": 0.013}, "isotropic_a_MHz": {"HSE06": -4.58, "DD-PBE0": -4.01, "r²SCAN": -3.14, "PBEsol": 5.19, "PBEsol on the mesh": 4.06}, "axial_b_MHz": {"HSE06": 6.45, "DD-PBE0": 6.47, "r²SCAN": 6.39, "PBEsol": 5.71, "PBEsol on the mesh": 6.28}, "principal_values_in_HSE06_MHz": [-11.1, -11.0, 8.32], "axis_of_b_in_HSE06": "0.77 0.54 0.34", "quadrupole_coupling_eQVzz/h_MHz": {"HSE06": -3.88, "DD-PBE0": -3.86, "r²SCAN": -3.59, "PBEsol": -3.66, "PBEsol on the mesh": -3.62}, "η_in_HSE06": 0.89}], "agreement_between_methods": {"about": "Each is against HSE06. The overlap is 1 − Σ|s − s′|/Σ(|s| + |s′|) over all atoms, and is 1 where their spins are the same. The counts and the mean are over the shells above that have a principal value of 5 MHz or more in HSE06, and the mean is of the changes' sizes, in the principal value whose axis lies nearest to that of HSE06's largest. DD-PBE0 has nearly HSE06's share of exact exchange in this host, so their agreement is little test.", "DD-PBE0": {"overlap_of_the_atoms'_spins": 1.0, "shells_with_the_same_sign_of_a": "7 of 7", "same_strongest_shell": true, "mean_change_in_the_largest_principal_value_percent": 1}, "r²SCAN": {"overlap_of_the_atoms'_spins": 0.98, "shells_with_the_same_sign_of_a": "7 of 7", "same_strongest_shell": true, "mean_change_in_the_largest_principal_value_percent": 7}, "PBEsol": {"overlap_of_the_atoms'_spins": 0.89, "shells_with_the_same_sign_of_a": "6 of 7", "same_strongest_shell": true, "mean_change_in_the_largest_principal_value_percent": 30}}, "host_crystal": {"space_group": "P6_3mc", "primitive_cell_Å": ["3.1071 0.0000 0.0000", "-1.5536 2.6908 0.0000", "0.0000 0.0000 4.9789"], "supercell_matrix": [[-4, 0, 0], [1, -2, 2], [2, 5, 0]], "nearest_image_Å": 12.4}, "run_times": ["a rough start in PBEsol or PBEsol+U, an HSE06 relaxation, and the couplings in HSE06 and then in the three other methods, and in PBEsol on a mesh, in VASP (160 atoms): 3,482 s on 16 vCPUs (AMD EPYC)."]}